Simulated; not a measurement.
{"material": "amorphous SiO₂/largely crystalline HfO₂ with an oxide layer of 75% Ag and 25% C", "family": "dipole layers between amorphous silica and largely crystalline hafnia", "design": {"dopant": "C", "codopant": "Ag", "share": 75}, "added_cations_1e14_per_cm2": {"Ag": 5.44, "C": 1.81}, "method": "Learned potentials made this structure. NEP89 quenched the two films, and PET-MAD relaxed them, and then, with every mass set to 25 u, melted the middle of the stack at 5000 K, held it at 3200 K for 4.5 ps, cooled it to 1400 K in 9 ps and then to 100 K, and relaxed it. r²SCAN at 500 eV (PAW, Γ point, dipole correction) then relaxed it for up to 12 steps, towards 0.12 eV/Å. Atoms tagged 0 stayed where the potentials put them, and those tagged 2 moved as one body. The undoped stacks' and crystalline oxides' values were calculated beforehand in the DFT code, with the same PAW files. A threshold shift is the vacuum step of a blank, which is the same stack with a layer of HfO₂, less this stack's. In trials with C alone, no chain of bonds joined the silica to the hafnia in 12 of 16 cells. The shift of such a cell is that of two separate faces with the oxide between them, and not of a bonded gate stack. About half of the carbon was free CO₂.", "check_against_measurements": "This method missed its check: for six elements, differences between mean shifts were 0.32 V off, where 0.25 was allowed and predicting no change gives 0.44. That supports a large change's direction, and not its size. The other quantities are unchecked. No measured shift was compared for Ag. No measured shift was compared for C.", "limits": "There is no silicon channel, gate metal or fixed charge, and the layer was put at the interface by hand. The potentials have no explicit long-range electrostatics. PET-MAD's energies favour large dipoles more than r²SCAN's do, so it probably exaggerates differences between layers. The slab's free faces can set its gap. The melt's height is fixed by an assumed volume for each oxide, which the added thickness mostly repeats.", "note": "This is one small glass. Its step scatters from glass to glass by 0.6 to 1.2 V, depending on the layer, so only the mean of many is a prediction. A state's shares are as the DFT code divides it among the atoms, and another division would give other shares.", "zero_of_the_shifts": "The blank only adds HfO₂ to HfO₂, which should shift nothing, yet its vacuum step lies 0.26 ± 0.05 V from that of the stack with no layer, for an unknown cause. So the zero of these shifts is unsure by about that much, and those from the blank were mostly more negative than the measured ones.", "threshold_shift_of_all_cells_V": {"mean": -0.906, "standard_error": 0.093, "cells": 125, "mean_from_the_stack_with_no_layer": -0.631}, "r2SCAN": {"vacuum_step_hafnia_less_silica_eV": -0.739, "slab_gap_eV": 2.49, "highest_filled_state_shares": {"Si": 0.0, "O": 0.39, "Hf": 0.04, "Ag": 0.57, "C": 0.0}, "lowest_empty_state_shares": {"Si": 0.08, "O": 0.46, "Hf": 0.01, "Ag": 0.44, "C": 0.01}, "threshold_shift_V": -1.236, "largest_force_left_eV_per_angstrom": 0.182, "dopants": {"Ag": {"effective_coordination_number": 2.82, "oxygen_bond_angstrom": 2.237, "share_of_its_oxygens_on_Si": 0.5, "share_of_its_oxygens_on_Hf": 0.5}, "C": {"effective_coordination_number": 2.37, "oxygen_bond_angstrom": 1.217, "share_of_its_oxygens_on_Si": 0.2, "share_of_its_oxygens_on_Hf": 0.0}}, "Si_O_Si_bridges": 43, "oxygens_on_one_Si": 10, "O_O_bonds": 0}, "structure_from_the_learned_potentials": {"cell_angstrom": [10.5, 10.5, 29.0], "elements": "Si Si O O O Si O Si Si O O Si O O Si O O O O O O Si O O Si Si Si Si O O O Si O O O O Si O Si O O O O O Si O O O Si O O Si O Si O O Si O O O Si O Si O O O O O Si O Si O O O O Hf O Hf O Hf O O Hf O Hf Hf O O Hf O O O Hf O Hf O Hf O O O Hf O Hf O Hf Hf O Hf O O O O O O O O O O O O Hf O O O O Hf Hf O O Hf O O O Hf Hf Hf O Hf O O Hf O O O O Ag C O O Ag O O Ag Ag O O Ag Ag C", "tags": "011011000100011110110110101111011001110111111100100100111010000011000100212111112222122221121212211111221112212111212121221212121222212221112211111111111111111", "positions_angstrom": [[5.265, 9.789, 6.281], [7.585, 5.74, 9.313], [1.648, 3.003, 16.314], [4.364, 3.748, 6.686], [8.663, 5.254, 10.445], [0.436, 2.401, 15.414], [2.082, 4.79, 7.337], [4.171, 7.804, 8.295], [0.012, 1.104, 7.008], [2.935, 7.449, 12.329], [4.382, 6.175, 8.014], [0.307, 8.926, 6.017], [2.952, 1.602, 7.491], [0.411, 3.115, 13.898], [9.525, 8.544, 11.416], [3.467, 5.804, 14.714], [5.067, 3.552, 13.719], [5.263, 8.869, 7.659], [9.599, 2.947, 11.315], [9.282, 10.074, 12.015], [6.665, 4.502, 8.807], [4.084, 6.744, 11.428], [1.777, 2.931, 9.227], [0.81, 10.486, 6.12], [1.924, 8.716, 12.491], [8.231, 9.89, 6.254], [1.754, 10.015, 15.198], [6.784, 7.764, 11.394], [4.026, 5.085, 11.619], [2.79, 10.075, 12.157], [0.596, 0.721, 8.506], [5.525, 2.832, 15.171], [1.296, 1.738, 11.902], [3.448, 6.298, 5.645], [4.139, 8.991, 5.355], [6.345, 9.286, 11.227], [2.717, 1.078, 11.558], [7.779, 2.206, 9.527], [2.056, 1.378, 8.824], [1.825, 8.941, 16.38], [9.307, 8.435, 9.813], [3.78, 2.247, 11.935], [6.687, 6.877, 10.038], [3.243, 0.151, 15.031], [9.982, 4.314, 10.42], [8.917, 9.373, 14.141], [1.498, 8.148, 5.226], [10.365, 4.466, 8.813], [0.444, 3.061, 12.291], [6.758, 9.815, 5.595], [2.825, 8.132, 7.436], [6.46, 3.063, 9.529], [8.307, 6.558, 8.106], [2.994, 7.885, 5.828], [4.024, 7.59, 9.973], [2.877, 0.679, 9.986], [4.662, 3.622, 12.127], [8.932, 0.849, 6.645], [0.601, 8.261, 11.642], [9.318, 9.075, 5.327], [3.603, 5.219, 6.906], [0.397, 2.699, 6.898], [4.455, 2.186, 7.293], [5.073, 0.924, 6.456], [5.937, 3.388, 11.109], [0.764, 4.52, 11.493], [5.297, 2.321, 8.692], [10.45, 8.149, 7.435], [1.056, 3.74, 8.006], [5.524, 7.081, 12.254], [9.045, 8.014, 8.264], [8.076, 9.159, 7.686], [2.066, 5.745, 23.715], [8.799, 1.031, 13.635], [9.062, 5.745, 23.711], [7.146, 0.723, 19.515], [5.34, 1.968, 19.404], [3.844, 5.946, 19.572], [3.785, 4.459, 18.109], [4.835, 0.197, 16.169], [9.055, 2.936, 23.771], [2.06, 0.494, 23.721], [0.313, 1.786, 23.349], [0.317, 0.533, 21.765], [9.07, 3.615, 17.945], [9.068, 9.624, 22.251], [9.066, 0.496, 23.722], [0.312, 3.259, 21.962], [3.814, 7.035, 23.347], [1.809, 6.107, 16.299], [5.574, 9.862, 20.071], [5.563, 8.185, 23.774], [7.379, 6.149, 19.63], [5.559, 0.494, 23.707], [2.205, 8.732, 18.286], [7.321, 0.528, 21.765], [2.064, 4.372, 22.244], [9.543, 2.776, 16.166], [2.045, 4.625, 20.101], [3.837, 10.131, 17.992], [5.766, 3.563, 18.078], [0.689, 0.765, 15.281], [9.059, 4.37, 22.245], [7.3, 5.781, 21.765], [0.193, 5.958, 19.736], [3.858, 0.717, 19.716], [5.557, 7.134, 19.884], [5.557, 4.375, 22.248], [2.066, 2.937, 23.772], [1.821, 7.127, 19.454], [2.064, 8.187, 23.773], [7.583, 2.352, 18.459], [2.166, 9.892, 20.116], [2.318, 1.86, 19.258], [7.318, 8.505, 21.962], [9.166, 7.17, 19.823], [5.559, 5.743, 23.726], [8.984, 10.494, 20.029], [3.802, 0.526, 21.76], [0.255, 4.86, 18.033], [5.564, 9.616, 22.244], [5.556, 2.935, 23.772], [6.433, 3.811, 16.034], [3.815, 8.501, 21.954], [4.639, 2.3, 16.542], [3.809, 1.786, 23.341], [1.878, 3.543, 18.224], [3.811, 3.249, 21.946], [7.294, 7.563, 18.072], [7.313, 7.034, 23.349], [0.317, 8.505, 21.952], [0.318, 5.782, 21.76], [7.306, 3.255, 21.952], [0.398, 0.659, 19.634], [0.316, 7.039, 23.343], [2.065, 9.623, 22.246], [3.818, 5.778, 21.763], [5.615, 8.507, 18.273], [9.048, 4.57, 20.102], [6.602, 10.402, 17.744], [7.309, 1.788, 23.343], [9.069, 8.185, 23.774], [10.456, 2.385, 18.78], [5.572, 4.633, 19.985], [5.378, 8.785, 16.159], [5.37, 7.837, 14.323], [2.637, 5.956, 15.508], [5.959, 1.272, 14.747], [7.396, 4.873, 18.073], [7.605, 2.132, 12.164], [1.375, 9.026, 13.955], [0.401, 9.772, 18.28], [8.218, 0.004, 16.043], [9.108, 8.675, 17.972], [3.868, 7.427, 18.094], [8.297, 7.628, 12.018], [5.967, 0.013, 12.97], [7.214, 0.28, 10.05], [8.991, 10.321, 13.341]]}, "structure_after_r2SCAN": {"cell_angstrom": [10.5, 10.5, 29.0], "elements": "Si Si O O O Si O Si Si O O Si O O Si O O O O O O Si O O Si Si Si Si O O O Si O O O O Si O Si O O O O O Si O O O Si O O Si O Si O O Si O O O Si O Si O O O O O Si O Si O O O O Hf O Hf O Hf O O Hf O Hf Hf O O Hf O O O Hf O Hf O Hf O O O Hf O Hf O Hf Hf O Hf O O O O O O O O O O O O Hf O O O O Hf Hf O O Hf O O O Hf Hf Hf O Hf O O Hf O O O O Ag C O O Ag O O Ag Ag O O Ag Ag C", "tags": "011011000100011110110110101111011001110111111100100100111010000011000100212111112222122221121212211111221112212111212121221212121222212221112211111111111111111", "positions_angstrom": [[5.265, 9.789, 6.281], [7.579, 5.736, 9.303], [1.383, 3.136, 16.134], [4.364, 3.748, 6.686], [8.642, 5.226, 10.44], [0.199, 2.505, 15.241], [2.082, 4.79, 7.337], [4.171, 7.804, 8.295], [0.012, 1.104, 7.008], [2.958, 7.475, 12.33], [4.382, 6.175, 8.014], [0.307, 8.926, 6.017], [2.952, 1.602, 7.491], [0.219, 3.198, 13.742], [9.568, 8.515, 11.386], [3.897, 6.065, 14.963], [5.107, 3.827, 13.576], [5.263, 8.869, 7.659], [9.663, 2.866, 11.157], [9.302, 10.011, 12.035], [6.665, 4.502, 8.807], [4.11, 6.799, 11.398], [1.781, 2.932, 9.222], [0.81, 10.486, 6.12], [1.946, 8.762, 12.368], [8.231, 9.89, 6.254], [1.505, 10.189, 14.967], [6.832, 7.76, 11.367], [4.04, 5.139, 11.465], [2.91, 10.075, 12.084], [0.596, 0.721, 8.506], [5.546, 3.058, 14.981], [1.382, 1.764, 11.922], [3.448, 6.298, 5.645], [4.139, 8.991, 5.355], [6.435, 9.287, 11.183], [2.798, 1.104, 11.544], [7.818, 2.216, 9.42], [2.056, 1.378, 8.824], [1.544, 9.093, 16.123], [9.29, 8.456, 9.792], [3.852, 2.297, 11.891], [6.68, 6.869, 10.018], [2.939, 0.433, 14.803], [9.967, 4.308, 10.384], [8.776, 9.263, 14.121], [1.498, 8.148, 5.226], [10.365, 4.466, 8.813], [0.454, 3.061, 12.18], [6.758, 9.815, 5.595], [2.825, 8.132, 7.436], [6.489, 3.051, 9.482], [8.307, 6.558, 8.106], [2.994, 7.885, 5.828], [4.025, 7.648, 9.957], [2.913, 0.709, 9.968], [4.697, 3.708, 12.008], [8.932, 0.849, 6.645], [0.673, 8.263, 11.457], [9.318, 9.075, 5.327], [3.603, 5.219, 6.906], [0.397, 2.699, 6.898], [4.455, 2.186, 7.293], [5.073, 0.924, 6.456], [5.993, 3.408, 11.05], [0.737, 4.542, 11.441], [5.297, 2.321, 8.692], [10.45, 8.149, 7.435], [1.056, 3.74, 8.006], [5.548, 7.115, 12.218], [9.045, 8.014, 8.264], [8.076, 9.159, 7.686], [1.703, 6.191, 23.397], [8.576, 0.918, 13.601], [8.699, 6.19, 23.394], [6.808, 1.114, 19.245], [4.98, 2.373, 19.116], [3.497, 6.331, 19.263], [3.441, 4.828, 17.816], [4.535, 0.556, 15.935], [8.692, 3.381, 23.453], [1.698, 0.94, 23.403], [-0.05, 2.232, 23.031], [-0.046, 0.978, 21.448], [8.673, 4.0, 17.531], [8.705, 10.07, 21.934], [8.704, 0.942, 23.405], [-0.051, 3.705, 21.645], [3.451, 7.48, 23.029], [1.712, 6.177, 15.732], [5.204, 10.278, 19.783], [5.2, 8.63, 23.456], [7.067, 6.589, 19.321], [5.196, 0.94, 23.39], [1.852, 9.114, 18.038], [6.958, 0.973, 21.447], [1.702, 4.818, 21.926], [9.267, 2.893, 15.909], [1.674, 5.037, 19.782], [3.479, 10.522, 17.708], [5.454, 3.938, 17.854], [0.399, 0.883, 15.089], [8.696, 4.816, 21.928], [6.937, 6.227, 21.447], [-0.182, 6.34, 19.401], [3.49, 1.135, 19.415], [5.22, 7.527, 19.593], [5.194, 4.82, 21.93], [1.703, 3.382, 23.454], [1.458, 7.517, 19.161], [1.701, 8.632, 23.455], [7.282, 2.804, 18.347], [1.795, 10.315, 19.815], [1.944, 2.274, 18.994], [6.955, 8.951, 21.644], [8.851, 7.604, 19.471], [5.196, 6.188, 23.408], [8.64, 10.863, 19.709], [3.439, 0.971, 21.442], [-0.13, 5.249, 17.652], [5.202, 10.062, 21.926], [5.193, 3.38, 23.454], [6.612, 3.851, 15.864], [3.452, 8.947, 21.636], [4.473, 2.73, 16.232], [3.446, 2.231, 23.023], [1.495, 3.934, 17.953], [3.448, 3.695, 21.629], [6.964, 8.02, 17.788], [6.95, 7.48, 23.031], [-0.046, 8.951, 21.634], [-0.045, 6.228, 21.442], [6.943, 3.7, 21.635], [0.032, 1.087, 19.304], [-0.046, 7.484, 23.025], [1.702, 10.068, 21.928], [3.455, 6.224, 21.445], [5.267, 8.907, 18.028], [8.685, 5.016, 19.778], [6.229, 10.845, 17.477], [6.946, 2.234, 23.025], [8.706, 8.63, 23.457], [10.081, 2.841, 18.494], [5.213, 5.029, 19.691], [5.052, 9.165, 15.914], [5.385, 8.089, 14.197], [2.806, 6.132, 15.361], [5.794, 1.477, 14.536], [7.025, 5.312, 17.774], [7.654, 2.181, 12.11], [1.207, 9.206, 13.704], [0.106, 10.248, 17.903], [8.0, 0.743, 15.932], [8.826, 9.087, 17.487], [3.526, 7.812, 17.824], [8.35, 7.567, 11.968], [5.927, 0.096, 12.835], [7.329, 0.291, 10.023], [8.863, 10.2, 13.337]]}, "run_times": ["melt and quench of 2 cells with the learned potential PET-MAD, 64 runs (159 atoms): 2,135 to 7,452 s each on 4 vCPUs (AMD EPYC, Intel Xeon).", "r²SCAN relaxation, 126 runs (159 atoms): 114 to 886 s each on 16 vCPUs (AMD EPYC, Intel Xeon).", "HSE06 single point, 4 runs (159 atoms): 567 to 666 s each on 16 vCPUs (AMD EPYC, Intel Xeon)."]}